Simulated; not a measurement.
{"formula": "CaGe", "space_group": "Cmcm", "property": "surface energy and work function", "of": {"face": "(0 0 1)", "termination": "half a plane of CaGe, with CaGe at 2.00 Å beneath it as cut"}, "method": {"name": "r²SCAN on a slab", "program": "dft", "known_error": "In our r²SCAN tests, work functions were 0.2 eV too low on average and up to 0.7 (37 faces of 16 crystals), and five elements' mean surface energies within 21% of measurement; compounds' are untested."}, "notes": ["The surface stress is rough: in our test on one face of a metal, it went from 0.8 to 1.9 N/m with the mesh and the thickness.", "The cut leaves half of one plane on each side, and a face that ends in a whole plane can have very different values.", "The cut breaks 20.3 Ca–Ge (3.10 to 3.23 Å), 4.1 Ca–Ca (3.55 Å) and 4.1 Ge–Ge (2.58 Å) bonds per nm², for the two new faces together.", "The slab is bare and stoichiometric. A learned potential (PET-OMat) chose its cut and starting positions, from which r²SCAN relaxed it. A reconstruction may have been missed, and no other thickness was tried."], "values": {"surface_energy_J_per_m2": 0.83, "work_function_eV": 3.35, "tensile_surface_stress_averaged_over_directions_N_per_m": 1.3, "outer_atoms_move_out_from_slab_middle_A": {"Ca": 0.0, "Ge": -0.01}}, "structure": {"cell": {"a": 4.559, "b": 10.782, "c": 4.006}, "sites": [["Ca", "4c", 0, 0.1362, 0.25], ["Ge", "4c", 0, 0.4243, 0.25]], "relaxed_in": "r²SCAN", "starting_structure": "a calculated one from the Materials Project", "slab": {"atoms": 32, "thickness_A": 16.0, "surface_cell": {"a": 5.85, "b": 8.71, "gamma": 74.7}}}, "ground_state": {"method": "r²SCAN", "program": "dft", "energy_above_hull_meV_per_atom": 0, "magnetic_order": "none"}, "notes_on_the_results": {"notes": ["Another cut of this face gives 0.7 J/m²."]}, "run_times": {"this_property": ["The learned potential PET-OMat, first guess at the structure, which DFT may not use (4 atoms): 8 s on 4 vCPUs (AMD EPYC).", "The learned potential PET-OMat, screening and relaxations of candidate slabs, 3 runs (at most 112 atoms): from 20 s (1 face) to 80 s (12 faces) on 16 vCPUs, summing to 2.3 min.", "r²SCAN relaxation in a fixed cell, 4 runs (cell with vacuum): from 10 s (12 atoms, 72 k-points, 4 steps) to 2.4 min (32 atoms, 35 k-points, 5 steps) on 16 vCPUs (AMD EPYC), summing to 3.3 min.", "r²SCAN single point, 5 runs: from 14 s (12 atoms, 168 k-points, cell with vacuum) to 2.1 min (32 atoms, 70 k-points, cell with vacuum) on 16 vCPUs (AMD EPYC), summing to 3.5 min.", "r²SCAN single point, 3 runs (4 atoms): from 15 s (2,448 k-points) to 32 s (2,184 k-points) on 4 vCPUs (AMD EPYC), summing to 71 s.", "Together these used 2.5 vCPU-hours.", "These runs were for 4 cuts of its faces together."]}}